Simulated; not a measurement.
{"film": "borophosphosilicate glass with three B and two P to 14 Si", "guest": "In", "charge": "+1", "method": "Plane-wave PAW DFT in our DFT code, at Γ, in fixed periodic cells with one added atom of the guest. Many starts were proposed by a learned potential, and r²SCAN found every structure here, with a cutoff of 330 eV, coarse grids and a held total spin. Energies are single points at those structures, with a free spin and the program's search for lower electronic states, in r²SCAN, r²SCAN+rVV10 and PBEsol at 570 eV, and in HSE06 and DD-PBE0 at 510 eV. (The cutoffs are smooth, and the program's warnings quote their upper ends, 10% higher.) Another method may prefer another site, spin or path than r²SCAN's. DD-PBE0 is PBE0 with 1/ε∞ of exact exchange, here 0.46. A full shell with a wide gap was tested for a magnetic state only in r²SCAN. There is no spin–orbit coupling, and no thermal or zero-point term. A cell's highest filled and lowest empty Kohn–Sham levels are given where they lie at the guest, shifted for its images, which can put them outside the gap.", "cells": "The film is modelled by 5 periodic cells, with no surface, which were chosen from 12 for a low energy and a wide gap. Each was built from chosen groups, with no dangling bond, by Wooten, Winer and Weaire's bond switching on our own rough springs, at a chosen 2.18 g/cm³, so its chemistry is assumed, and a deposited film has more defects. The learned potential PET-MAD-S 1.6 then relaxed each, with or without a brief anneal, and kept whichever of 40 or more local disturbances lowered it, and r²SCAN+rVV10 relaxed it to zero stress. This record uses 2 of them.", "check_against_measurements": "This film and charge haven't been checked. In the method's main check, which it missed, singly charged ions' barriers in SiO₂ and As₂Se₃ were about a quarter too low. Six looser comparisons were from 56% too low to 31% too high, and four disputed or doubtful measurements were missed by factors of 2 to 9.", "known_errors": "Cells' barriers scatter by a median 21% of their mean. A missed chain leaves a barrier too high, and a missed site too low. Searched twice as hard from another seed, 11 barriers under 2.8 eV moved by a mean of 7% (37% at worst). Higher ones are usually too high: 11 moved by a mean of 12% (39% at worst), mostly downwards. The RPA, at r²SCAN's structures, differed from 113 full shells' barriers by a mean of 4%, and VASP's r²SCAN from 14 barriers by 1%. In cells four times as large, 9 barriers at charge +1 moved by a mean of 1.4%, and 3 other saddles weren't found again. Real films have rarer and deeper traps, and other defects, than a few small cells do.", "film_alone": {"atoms_in_a_cell": {"Si": 28, "B": 6, "P": 4, "O": 75}, "density_g_per_cm3": 2.26, "r²SCAN_permittivity_at_Γ_as_a_median_of_three_cells": {"static": 3.95, "optical": 2.19}, "gap_at_Γ_eV": {"r²SCAN": 5.89, "r²SCAN+rVV10": 5.76, "PBEsol": 5.25, "HSE06": 7.01, "DD-PBE0": 9.91}}, "definitions": "A cell's barrier is the highest top on the lowest chain of hops found that takes the guest from its lowest site to a site at least 10 Å away, and counts from the lowest site. The search, in r²SCAN, pulled the guest from the low sites in many directions, ran elastic bands between some of them, converged the saddles that mattered, and relaxed to both sides of each. The other methods were run only at the first site and r²SCAN's one or two highest tops, so they can miss their own highest. It's that atom's own barrier, with no field and no other defect. The charge is the whole cell's, and the barrier has no correction for its images. The film's strain energy is that of its atoms as they stand, with the guest taken away, over the untouched film. Its lasting change compares the last site with the first, each emptied and relaxed. Two of the film's atoms count as bonded up to 0.33 Å over their covalent radii's sum, unless both are Si, Ge, B or P and they share two or more N, O or C neighbours. A bond is listed as broken or made only if their distance also changes by over 0.5 Å, and a metal's contacts with metals, Si or Ge aren't listed.", "this_charge's_mean_energy_over_the_stablest_at_mid-gap_eV": {"r²SCAN": 0.0, "HSE06": 0.0}, "mean_barrier_eV": {"r²SCAN": 1.85, "r²SCAN+rVV10": 1.83, "PBEsol": 1.6, "HSE06": 1.87, "DD-PBE0": 1.94}, "methods_spread_percent_of_r²SCAN's": 18, "methods_agree_on_the_cells'_order": true, "rates": {"about": "log₁₀ of the rate a second of such a move, from each method's mean barrier, with an assumed prefactor of 10¹³ a second, no field, and the film and the charge unchanged. An error of 0.2 eV is 1.5 powers of ten at 400 °C.", "100 °C": {"r²SCAN": -12.0, "r²SCAN+rVV10": -11.7, "PBEsol": -8.6, "HSE06": -12.3, "DD-PBE0": -13.2, "r²SCAN's_slowest_and_fastest_cells": [-13.3, -10.8]}, "400 °C": {"r²SCAN": -0.9, "r²SCAN+rVV10": -0.7, "PBEsol": 1.0, "HSE06": -1.0, "DD-PBE0": -1.5, "r²SCAN's_slowest_and_fastest_cells": [-1.6, -0.2]}}, "by_cell": {"cell 1": {"search": "150 pulls and 4 bands met 37 sites and 13 converged saddles, in 7,120 force calls, of which the last 3,956 gained little or nothing.", "barrier_eV": {"r²SCAN": 1.77, "r²SCAN+rVV10": 1.75, "PBEsol": 1.51, "HSE06": 1.76, "DD-PBE0": 1.79}, "r²SCAN": {"lowest_site": {"film's_bonds_changed": "none", "neighbours_Å": "O 2.37, O 2.55", "guest's_Bader_charge_e": 0.92, "cell's_moment_μB": 0, "highest_filled_level": {"over_the_film's_valence_edge_eV": 0.48, "share_on_the_guest": 0.62}, "film's_strain_energy_eV": 0.34, "atoms_within_3.6_Å_of_the_guest_xyz": "O 1.17 -2.04 0.23; O 0.27 0.98 -2.34; O -1.15 -1.79 -1.68; O 1.28 1.86 2.04; O -1.12 2.50 1.48; O -2.11 -2.44 0.71; Si 0.36 3.10 1.60; Si -1.67 -3.02 -0.73"}, "highest_top": {"distance_from_the_lowest_site_Å": 7.3, "film's_bonds_changed_since_then": {"made": {"B–O": 1}}, "neighbours_Å": "O 2.66", "guest's_Bader_charge_e": 0.91, "cell's_moment_μB": 0, "lowest_empty_level": {"over_the_film's_valence_edge_eV": 3.98, "share_on_the_guest": 0.62}, "film's_strain_energy_eV": 0.69, "atoms_within_3.6_Å_of_the_guest_xyz": "O -0.61 -2.12 1.49; O 0.70 -0.26 2.59; O -0.76 2.08 -1.72; O -0.23 -0.19 -2.86; Si 0.27 1.36 -2.75; O 1.98 2.37 0.02; O 1.77 1.46 -2.19; B 1.63 0.75 2.63; B -2.03 2.21 -1.23; Si 0.56 -1.88 2.64; B 2.69 1.86 -1.15; O -0.45 -3.39 -0.62"}, "hops": [{"top_eV": 1.64, "neighbours_at_the_top_Å": "none (the nearest is O at 2.70)", "next_site_eV": 1.07, "neighbours_there_Å": "O 2.65", "guest_moves_Å": 6.5, "film's_largest_move_Å": 0.2, "lesser_sites_passed": 4}, {"top_eV": 1.36, "neighbours_at_the_top_Å": "O 2.67", "next_site_eV": 0.92, "neighbours_there_Å": "none (the nearest is O at 2.71)", "guest_moves_Å": 3.5, "film's_largest_move_Å": 1.1, "lesser_sites_passed": 1}, {"top_eV": 1.33, "neighbours_at_the_top_Å": "none (the nearest is O at 2.74)", "next_site_eV": 1.0, "neighbours_there_Å": "none (the nearest is O at 2.69)", "guest_moves_Å": 4.8, "film's_largest_move_Å": 0.1, "lesser_sites_passed": 1}, {"top_eV": 1.27, "top_is": "the highest point of a pull or a band, as no saddle converged", "neighbours_at_the_top_Å": "O 2.62", "next_site_eV": 1.09, "neighbours_there_Å": "O 2.66", "guest_moves_Å": 1.9, "film's_largest_move_Å": 0.8}, {"top_eV": 1.77, "neighbours_at_the_top_Å": "O 2.66", "next_site_eV": 0.41, "neighbours_there_Å": "O 2.26", "guest_moves_Å": 7.1, "film's_largest_move_Å": 1.0, "lesser_sites_passed": 1}], "film's_bonds_changed_at_the_end": {"made": {"B–O": 1}}, "lasting_change_in_the_film_eV": 0.2}}, "cell 2": {"search": "305 pulls and 10 bands met 26 sites and 18 converged saddles, in 12,378 force calls, of which the last 3,697 gained little or nothing.", "barrier_eV": {"r²SCAN": 1.94, "r²SCAN+rVV10": 1.92, "PBEsol": 1.69, "HSE06": 1.98, "DD-PBE0": 2.08}, "r²SCAN": {"lowest_site": {"film's_bonds_changed": "none", "neighbours_Å": "O 2.45, O 2.48", "guest's_Bader_charge_e": 0.89, "cell's_moment_μB": 0, "highest_filled_level": {"over_the_film's_valence_edge_eV": 0.4, "share_on_the_guest": 0.63}, "film's_strain_energy_eV": 0.52, "atoms_within_3.6_Å_of_the_guest_xyz": "O -1.19 -0.89 -1.95; O -0.85 2.15 -0.90; O 0.77 1.21 -2.53; O -0.14 -1.36 2.58; O -2.78 -0.72 0.64; O -1.26 1.01 2.79; P -0.12 2.44 -2.15; O -1.68 -3.06 0.34; P -0.61 -1.73 -3.02"}, "highest_top": {"distance_from_the_lowest_site_Å": 2.9, "film's_bonds_changed_since_then": "none", "neighbours_Å": "O 2.22", "guest's_Bader_charge_e": 0.89, "cell's_moment_μB": 0, "highest_filled_level": {"over_the_film's_valence_edge_eV": 0.02, "share_on_the_guest": 0.55}, "lowest_empty_level": {"over_the_film's_valence_edge_eV": 4.44, "share_on_the_guest": 0.53}, "film's_strain_energy_eV": 1.43, "atoms_within_3.6_Å_of_the_guest_xyz": "O 1.56 -0.94 -1.26; O -0.75 1.22 2.55; O -2.21 -0.85 1.85; O -2.50 1.03 -1.36; P 1.69 -0.19 -2.53; O 1.64 1.91 1.75; O 0.08 -1.37 2.84; Si -1.15 -0.31 2.95; O 0.36 0.24 -3.22; O -2.89 -1.46 -0.59; Si -2.52 -2.08 0.84; O -1.31 -3.15 0.70; Si 0.29 2.45 2.46; O 2.39 1.18 -2.31; Si -2.99 -0.46 -1.81"}, "hops": [{"top_eV": 1.94, "neighbours_at_the_top_Å": "O 2.22", "next_site_eV": 1.24, "neighbours_there_Å": "O 2.27, O 2.46", "guest_moves_Å": 4.5, "film's_largest_move_Å": 0.4}, {"top_eV": 1.68, "neighbours_at_the_top_Å": "O 2.38, O 2.61, O 2.67", "next_site_eV": 1.16, "neighbours_there_Å": "O 2.65, O 2.66", "guest_moves_Å": 8.1, "film's_largest_move_Å": 1.4, "lesser_sites_passed": 3}], "film's_bonds_changed_at_the_end": "none", "lasting_change_in_the_film_eV": -0.11}}}, "run_times": ["further relaxations at one charge, in r²SCAN at the searches' cutoff, in our DFT code, 2 runs (114 atoms): 80 to 82 s each on one H100.", "a stretch of the search for hops, in r²SCAN at the searches' cutoff, in our DFT code, 2 runs (114 atoms): 737 to 1,352 s each on one H100.", "single points in r²SCAN, with the search for lower states, in our DFT code, 7 runs (113 to 114 atoms): 68 to 413 s each on 8 vCPUs (AMD EPYC 9755).", "single points in r²SCAN, then r²SCAN+rVV10, then PBEsol, with the search for lower states, in our DFT code, 5 runs (114 atoms): 78 to 105 s each on 8 vCPUs (AMD EPYC 9755).", "single points in HSE06, then DD-PBE0, with the search for lower states, in our DFT code, 5 runs (114 atoms): 16 to 34 s each on one H100.", "relaxations of the film with the guest taken out, in r²SCAN at the searches' cutoff, in our DFT code, 2 runs (113 atoms): 312 to 381 s each on 4 vCPUs (AMD EPYC 9755)."]}